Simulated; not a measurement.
{"formula": "C10H24CoN2O16S2", "space_group": "P-1", "property": "Bader charges", "method": {"name": "r²SCAN+U+rVV10 (U = 2.3 eV on Co), with Bader's analysis of the density", "program": "our DFT code", "known_error": "In our tests on over 100 crystals, our DFT code's and VASP's mean charges of an element differed by 0.01 e in the median, and by about 0.3 e at most, in perchlorates, where our DFT code's match a calculation with all the electrons."}, "notes": ["Sites are numbered by element in the order of the structure's list, and are given only where an element's atoms differ by 0.05 e or more.", "A Bader charge is not an oxidation state: in a salt it's usually smaller, and in an alloy it also counts how the atoms share the space.", "Our own script averages the atoms' charges, and gives any maximum of the density on a bond between two like atoms of a non-metal or metalloid to those atoms.", "The remaining notes are on the crystal's structure and ground state.", "In our tests on oxides, the gap in r²SCAN with a U missed measured ones by 0.5 eV on average, and was about as often too wide as too narrow.", "r²SCAN+U+rVV10 can choose the wrong magnetic order, or give one to a crystal that really has none."], "caution": "The crystal's structure or ground state is in some doubt; see the notes after the results.", "structure": {"cell": {"a": 7.545, "b": 8.234, "c": 8.51, "alpha": 90.92, "beta": 108.77, "gamma": 105.33}, "sites": [["N", "2i", 0.467, 0.3576, 0.7333], ["H", "2i", 0.014, 0.322, 0.4827], ["H", "2i", 0.0013, 0.7158, 0.2389], ["H", "2i", 0.0622, 0.4534, 0.3622], ["H", "2i", 0.0618, 0.8056, 0.7804], ["H", "2i", 0.1599, 0.5559, 0.9076], ["H", "2i", 0.2014, 0.7462, 0.3863], ["H", "2i", 0.1412, 0.0612, 0.463], ["H", "2i", 0.2663, 0.9287, 0.885], ["H", "2i", 0.2963, 0.9866, 0.5733], ["H", "2i", 0.3559, 0.522, 0.5766], ["H", "2i", 0.3627, 0.2504, 0.6588], ["H", "2i", 0.4088, 0.7968, 0.1036], ["Co", "1a", 0, 0, 0], ["C", "2i", 0.2611, 0.3626, 0.0516], ["C", "2i", 0.2648, 0.5322, 0.0192], ["C", "2i", 0.4, 0.6665, 0.1258], ["C", "2i", 0.402, 0.346, 0.206], ["C", "2i", 0.4662, 0.5141, 0.6922], ["O", "2i", 0.0646, 0.3388, 0.3896], ["O", "2i", 0.0687, 0.6728, 0.3425], ["O", "2i", 0.1367, 0.8759, 0.8886], ["O", "2i", 0.142, 0.236, 0.9484], ["O", "2i", 0.2097, 0.0537, 0.5792], ["O", "2i", 0.2211, 0.0411, 0.2411], ["O", "2i", 0.4497, 0.8301, 0.5655], ["O", "2i", 0.503, 0.9211, 0.8553], ["S", "2i", 0.4211, 0.1445, 0.2612]], "relaxed_in": "r²SCAN+U+rVV10 (U = 2.3 eV on Co)", "starting_structure": "a measured one from the Crystallography Open Database"}, "values": {"mean_charges_e": {"N": -1.39, "H": 0.5, "Co": 1.49, "C": 0.33, "O": -1.31, "S": 3.43}, "charges_of_unlike_sites_e": {"H1": 0.63, "H2": 0.65, "H3": 0.62, "H4": 0.65, "H5": 0.1, "H6": 0.62, "H7": 0.61, "H8": 0.64, "H9": 0.61, "H10": 0.15, "H11": 0.55, "H12": 0.17, "C1": 0.86, "C2": 0.0, "C3": 0.46, "C4": -0.17, "C5": 0.52, "O1": -1.26, "O2": -1.26, "O3": -1.26, "O4": -1.25, "O5": -1.2, "O6": -1.4, "O7": -1.42, "O8": -1.4}, "mean_basin_volumes_Å3": {"N": 14.0, "H": 2.8, "Co": 9.2, "C": 9.8, "O": 16.8, "S": 5.0}}, "ground_state": {"method": "r²SCAN+U+rVV10", "program": "our DFT code", "energy_above_hull_meV_per_atom": 120, "magnetic_order": "ferromagnetic", "kind_of_order_is_decided_in_this_method": false}, "notes_on_the_results": {"notes": ["The remaining notes are on the crystal's structure and ground state.", "Its volume ends 7% smaller than in the measured structure from which it began. The calculation leaves out thermal and zero-point expansion.", "The magnetic order is undecided, since the lowest states are too close to rank with confidence. The spins lie 7.5 Å or more apart and hardly couple, so they would be paramagnetic at all but the lowest temperatures."]}, "run_times": {"this_property": ["Our DFT code, r²SCAN+U+rVV10 single point with Bader charges (55 atoms, 96 k-points, spin-polarised): 1.9 min on 16 vCPUs (AMD EPYC)."]}}